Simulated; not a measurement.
{"formula": "Na(NH3)2Br", "space_group": "C2/c", "property": "effective masses", "method": {"name": "r²SCAN+rVV10 without spin–orbit coupling or phonons, as the bare bands' conductivity masses, averaged over each edge's carriers at 300 K", "program": "The DFT code and BoltzTraP2 26.3.1", "known_error": "We have no test on bands as narrow as its holes', whose masses depend strongly on the functional, and whose real carriers often hop as small polarons, while in our tests the electrons' masses of 12 semiconductors were 8% off HSE06's."}, "notes": ["A carrier's mass is the harmonic mean over directions.", "The distance to the next band is the least at one k-point, among the states within 0.1 eV of the edge.", "Coordinates of k are in the reciprocal axes of the conventional cell.", "The remaining notes are on the crystal's structure and ground state.", "The gap in r²SCAN+rVV10 is typically 20 to 30% too narrow, by our tests."], "values": {"electron_mass_mₑ": 0.44, "electron_masses_by_direction_mₑ": {"normal to the bc plane": 0.41, "along b": 0.42, "along c": 0.48}, "electron_density_of_states_mass_mₑ": 0.43, "effective_density_of_conduction_states_at_300_K_per_cm3": 7.1e+18, "conduction_bottom_at": "Γ", "distance_to_the_next_conduction_band_eV": 2.53, "hole_mass_mₑ": 4.4, "hole_masses_by_direction_mₑ": {"at 10° from [10−1]": 2.2, "at 23° from [101]": 8.2, "along b": 9.7}, "hole_density_of_states_mass_mₑ": 5.9, "effective_density_of_valence_states_at_300_K_per_cm3": 3.6e+20, "valence_top_at": "zone-boundary point k = (1, 0, 0)", "distance_to_the_next_valence_band_eV": 0.01}, "structure": {"cell": {"a": 10.961, "b": 7.399, "c": 6.039, "beta": 102.9}, "sites": [["Na", "4e", 0, 0.1888, 0.25], ["N", "8f", 0.1805, 0.3852, 0.3086], ["H", "8f", 0.1384, 0.4935, 0.762], ["H", "8f", 0.2335, 0.4022, 0.468], ["H", "8f", 0.2569, 0.1377, 0.7897], ["Br", "4e", 0, 0.8027, 0.25]], "relaxed_in": "r²SCAN+rVV10", "starting_structure": "a calculated one from the Alexandria database"}, "ground_state": {"method": "r²SCAN+rVV10", "program": "dft", "energy_above_hull_meV_per_atom": 7, "magnetic_order": "none"}, "run_times": {"this_property": ["r²SCAN+rVV10 single point with band energies, 5 runs (20 atoms, 48 k-points): from 4 s (bands at 72 k-points) to 16 s (bands at 259 k-points) on 16 vCPUs, summing to 39 s.", "BoltzTraP2, band interpolation and Boltzmann transport (20 atoms, 7 bands, 591 irreducible k-points): 7 s on 4 vCPUs (Intel Xeon).", "Together these used 11 vCPU-minutes."]}}